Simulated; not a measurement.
{"material": "amorphous SiO₂/largely crystalline HfO₂ with an oxide layer of 75% Be and 25% Ta", "family": "dipole layers between amorphous silica and largely crystalline hafnia", "design": {"dopant": "Be", "codopant": "Ta", "share": 25}, "added_cations_1e14_per_cm2": {"Be": 5.44, "Ta": 1.81}, "method": "Learned potentials made this structure. NEP89 quenched the two films, and PET-MAD relaxed them, and then, with every mass set to 25 u, melted the middle of the stack at 5000 K, held it at 3200 K for 4.5 ps, cooled it to 1400 K in 9 ps and then to 100 K, and relaxed it. r²SCAN at 500 eV (PAW, Γ point, dipole correction) then relaxed it for up to 12 steps, towards 0.12 eV/Å. Atoms tagged 0 stayed where the potentials put them, and those tagged 2 moved as one body. The undoped stacks' and crystalline oxides' values were calculated beforehand in the DFT code, with the same PAW files. A threshold shift is the vacuum step of a blank, which is the same stack with a layer of HfO₂, less this stack's.", "check_against_measurements": "This method missed its check: for six elements, differences between mean shifts were 0.32 V off, where 0.25 was allowed and predicting no change gives 0.44. That supports a large change's direction, and not its size. The other quantities are unchecked. No measured shift was compared for Be.", "limits": "There is no silicon channel, gate metal or fixed charge, and the layer was put at the interface by hand. The potentials have no explicit long-range electrostatics. PET-MAD's energies favour large dipoles more than r²SCAN's do, so it probably exaggerates differences between layers. The slab's free faces can set its gap. The melt's height is fixed by an assumed volume for each oxide, which the added thickness mostly repeats.", "note": "This is one small glass. Its step scatters from glass to glass by 0.6 to 1.2 V, depending on the layer, so only the mean of many is a prediction. A state's shares are as the DFT code divides it among the atoms, and another division would give other shares.", "zero_of_the_shifts": "The blank only adds HfO₂ to HfO₂, which should shift nothing, yet its vacuum step lies 0.26 ± 0.05 V from that of the stack with no layer, for an unknown cause. So the zero of these shifts is unsure by about that much, and those from the blank were mostly more negative than the measured ones.", "threshold_shift_of_all_cells_V": {"mean": 0.172, "standard_error": 0.075, "cells": 128, "mean_from_the_stack_with_no_layer": 0.437}, "r2SCAN": {"vacuum_step_hafnia_less_silica_eV": -1.388, "slab_gap_eV": 4.051, "highest_filled_state_shares": {"O": 0.94, "Si": 0.0, "Hf": 0.05, "Be": 0.0, "Ta": 0.01}, "lowest_empty_state_shares": {"O": 0.36, "Si": 0.01, "Hf": 0.09, "Be": 0.01, "Ta": 0.54}, "threshold_shift_V": -0.026, "largest_force_left_eV_per_angstrom": 0.047, "dopants": {"Be": {"effective_coordination_number": 2.82, "oxygen_bond_angstrom": 1.545, "share_of_its_oxygens_on_Si": 0.67, "share_of_its_oxygens_on_Hf": 0.33}, "Ta": {"effective_coordination_number": 4.5, "oxygen_bond_angstrom": 1.927, "share_of_its_oxygens_on_Si": 0.11, "share_of_its_oxygens_on_Hf": 0.67}}, "Si_O_Si_bridges": 41, "oxygens_on_one_Si": 14, "O_O_bonds": 0}, "structure_from_the_learned_potentials": {"cell_angstrom": [10.5, 10.5, 28.0], "elements": "O O O O O Si Si O Si Si Si O Si Si O O O Si O Si Si O O Si Si Si O O O O O Si O O O O O O O O Si O O O Si O O O O O O O O Si O O O Si Si O Si Si Si O Si O Si O O O O O Hf O O O Hf O Hf O O O O O O O Hf O O O Hf Hf O O O O Hf O O O O O O Hf Hf O Hf O Hf O O Hf O O Hf Hf O O Hf O Hf O Hf O Hf O Hf O O Hf O Hf O O Hf O O O O O O O Hf Hf Be O O Be O O O Be O O O Ta O Ta Be O Be O Be", "tags": "1010110000001111001011010011000100110011101000010101110010110100101101102112222212121122122122212121111111122221112221122112111222121212212112111111111111111111111", "positions_angstrom": [[10.396, 10.259, 9.76], [6.463, 9.793, 5.195], [8.375, 5.845, 12.386], [7.145, 3.904, 5.576], [6.024, 7.596, 12.071], [9.445, 0.817, 9.002], [5.062, 9.721, 6.034], [4.737, 3.018, 6.119], [2.286, 0.317, 6.113], [1.471, 7.931, 7.382], [6.609, 5.971, 8.469], [3.157, 4.156, 7.849], [1.922, 5.155, 11.855], [9.289, 4.588, 11.735], [1.411, 8.257, 8.989], [6.644, 10.021, 13.019], [5.326, 6.929, 8.094], [5.747, 4.28, 6.311], [2.043, 6.645, 12.471], [3.699, 2.698, 7.309], [1.341, 9.545, 9.991], [3.568, 1.064, 14.179], [3.79, 0.089, 5.477], [7.308, 0.13, 14.392], [8.681, 3.822, 6.144], [6.807, 9.943, 8.463], [4.216, 9.698, 12.25], [5.075, 8.453, 14.454], [4.597, 8.189, 5.924], [6.177, 4.528, 7.862], [0.676, 4.201, 8.488], [3.444, 1.533, 9.829], [8.748, 3.639, 7.764], [8.982, 10.395, 5.256], [0.352, 4.774, 12.077], [6.763, 6.291, 10.052], [1.889, 9.407, 6.825], [8.011, 6.479, 7.748], [9.772, 2.244, 9.678], [7.806, 0.598, 9.063], [2.139, 4.154, 9.116], [4.516, 2.015, 8.528], [1.818, 2.771, 15.529], [9.978, 0.842, 7.472], [9.97, 1.032, 5.857], [5.452, 10.163, 7.573], [8.366, 7.775, 5.433], [2.316, 2.696, 9.81], [2.732, 6.909, 7.13], [1.306, 8.998, 11.514], [0.962, 0.732, 5.249], [1.956, 8.695, 14.073], [2.631, 0.102, 9.757], [1.254, 8.019, 12.813], [9.45, 2.54, 5.497], [2.49, 1.681, 6.987], [8.467, 8.106, 11.117], [7.912, 9.303, 5.774], [5.419, 8.945, 12.97], [6.399, 8.977, 9.712], [9.066, 6.73, 6.488], [6.974, 7.811, 10.677], [4.341, 6.862, 6.784], [4.889, 5.607, 5.88], [4.53, 1.002, 15.579], [9.337, 5.275, 5.806], [9.726, 3.712, 9.021], [4.054, 1.745, 11.394], [0.046, 7.358, 6.818], [2.29, 5.288, 10.242], [9.159, 4.744, 10.119], [7.828, 9.237, 7.408], [9.627, 9.381, 21.265], [1.748, 6.455, 18.66], [3.344, 7.538, 16.47], [0.24, 0.631, 20.985], [6.958, 7.63, 22.356], [5.807, 2.381, 22.795], [4.368, 2.379, 21.275], [2.999, 9.372, 22.737], [4.484, 2.495, 16.222], [0.555, 5.881, 22.801], [10.156, 7.701, 13.252], [5.808, 5.884, 22.795], [9.403, 2.3, 19.228], [0.499, 3.902, 17.962], [6.959, 4.131, 22.361], [2.998, 5.875, 22.749], [1.107, 0.45, 15.542], [0.24, 4.129, 20.988], [9.624, 2.381, 21.267], [3.556, 7.594, 18.502], [2.962, 0.629, 20.79], [5.487, 4.129, 20.979], [2.998, 2.371, 22.754], [0.364, 8.08, 16.292], [9.626, 5.881, 21.264], [1.471, 1.406, 18.219], [0.555, 2.378, 22.805], [7.36, 5.147, 17.916], [9.18, 0.767, 17.081], [3.26, 4.31, 17.247], [9.577, 9.225, 19.215], [5.307, 3.876, 17.954], [0.102, 7.802, 18.333], [6.745, 2.502, 18.307], [2.033, 9.166, 15.973], [5.489, 7.627, 20.969], [4.37, 5.877, 21.274], [2.965, 7.617, 20.789], [8.246, 2.384, 22.733], [7.316, 7.902, 18.723], [4.083, 2.385, 19.082], [8.653, 7.69, 17.324], [1.707, 7.626, 22.374], [1.705, 4.126, 22.381], [8.215, 4.131, 20.776], [3.664, 0.064, 16.627], [9.097, 7.732, 15.304], [8.215, 0.635, 20.776], [6.956, 0.631, 22.358], [8.846, 3.436, 16.625], [3.154, 0.593, 18.659], [8.246, 9.381, 22.725], [2.164, 4.55, 18.822], [4.202, 9.383, 19.212], [7.966, 0.912, 18.584], [2.962, 4.118, 20.797], [0.556, 9.378, 22.802], [4.372, 9.377, 21.267], [6.017, 0.484, 15.378], [1.707, 0.627, 22.376], [5.665, 4.92, 16.251], [0.243, 7.631, 20.98], [9.008, 4.166, 18.605], [5.807, 9.381, 22.788], [8.247, 5.885, 22.728], [6.897, 9.74, 18.68], [8.217, 7.629, 20.773], [5.62, 7.454, 17.706], [9.658, 6.018, 19.18], [5.485, 0.631, 20.973], [0.215, 1.992, 16.843], [5.164, 6.918, 15.709], [7.996, 2.799, 13.489], [7.166, 4.091, 14.164], [8.665, 3.243, 12.246], [2.066, 1.432, 14.849], [1.893, 9.028, 18.147], [4.262, 5.636, 19.147], [8.213, 9.443, 14.984], [3.932, 0.629, 12.584], [9.359, 5.706, 15.513], [8.074, 1.485, 14.139], [2.895, 4.035, 12.439], [6.316, 5.369, 12.903], [4.914, 5.831, 13.914], [7.751, 4.871, 15.924], [4.115, 3.341, 11.914], [7.182, 6.726, 15.103], [9.066, 7.293, 12.209], [5.496, 4.119, 11.883], [3.106, 3.279, 16.145]]}, "structure_after_r2SCAN": {"cell_angstrom": [10.5, 10.5, 28.0], "elements": "O O O O O Si Si O Si Si Si O Si Si O O O Si O Si Si O O Si Si Si O O O O O Si O O O O O O O O Si O O O Si O O O O O O O O Si O O O Si Si O Si Si Si O Si O Si O O O O O Hf O O O Hf O Hf O O O O O O O Hf O O O Hf Hf O O O O Hf O O O O O O Hf Hf O Hf O Hf O O Hf O O Hf Hf O O Hf O Hf O Hf O Hf O Hf O O Hf O Hf O O Hf O O O O O O O Hf Hf Be O O Be O O O Be O O O Ta O Ta Be O Be O Be", "tags": "1010110000001111001011010011000100110011101000010101110010110100101101102112222212121122122122212121111111122221112221122112111222121212212112111111111111111111111", "positions_angstrom": [[10.423, 10.286, 9.75], [6.463, 9.793, 5.195], [8.573, 5.9, 12.353], [7.145, 3.904, 5.576], [6.256, 7.623, 12.053], [9.445, 0.826, 9.003], [5.062, 9.721, 6.034], [4.737, 3.018, 6.119], [2.286, 0.317, 6.113], [1.471, 7.931, 7.382], [6.609, 5.971, 8.469], [3.157, 4.156, 7.849], [2.114, 5.233, 11.775], [9.487, 4.652, 11.699], [1.414, 8.275, 8.978], [6.899, 10.07, 12.899], [5.326, 6.929, 8.094], [5.747, 4.28, 6.311], [2.271, 6.723, 12.369], [3.699, 2.698, 7.309], [1.378, 9.59, 9.942], [3.854, 1.112, 14.056], [3.79, 0.089, 5.477], [7.594, 0.156, 14.268], [8.681, 3.822, 6.144], [6.807, 9.943, 8.463], [4.465, 9.729, 12.147], [5.336, 8.515, 14.373], [4.597, 8.189, 5.924], [6.177, 4.528, 7.862], [0.676, 4.201, 8.488], [3.464, 1.562, 9.814], [8.748, 3.639, 7.764], [8.982, 10.395, 5.256], [0.545, 4.866, 12.012], [6.819, 6.271, 10.049], [1.889, 9.407, 6.825], [8.011, 6.479, 7.748], [9.762, 2.256, 9.675], [7.806, 0.606, 9.054], [2.144, 4.163, 9.102], [4.516, 2.015, 8.528], [2.136, 2.854, 15.378], [9.978, 0.842, 7.472], [9.97, 1.032, 5.857], [5.452, 10.163, 7.573], [8.366, 7.775, 5.433], [2.334, 2.724, 9.83], [2.732, 6.909, 7.13], [1.445, 9.081, 11.464], [0.962, 0.732, 5.249], [2.213, 8.76, 13.956], [2.658, 0.14, 9.695], [1.466, 8.079, 12.728], [9.45, 2.54, 5.497], [2.49, 1.681, 6.987], [8.648, 8.079, 10.979], [7.912, 9.303, 5.774], [5.668, 8.998, 12.885], [6.47, 8.946, 9.699], [9.066, 6.73, 6.488], [7.129, 7.799, 10.627], [4.341, 6.862, 6.784], [4.889, 5.607, 5.88], [4.834, 1.056, 15.443], [9.337, 5.275, 5.806], [9.732, 3.717, 9.014], [4.154, 1.771, 11.329], [0.046, 7.358, 6.818], [2.384, 5.348, 10.152], [9.241, 4.796, 10.098], [7.828, 9.237, 7.408], [9.998, 9.434, 21.108], [2.092, 6.511, 18.52], [3.65, 7.6, 16.347], [0.611, 0.685, 20.828], [7.329, 7.684, 22.199], [6.178, 2.434, 22.638], [4.739, 2.433, 21.118], [3.37, 9.426, 22.581], [4.797, 2.554, 16.064], [0.926, 5.935, 22.644], [10.376, 7.74, 13.15], [6.179, 5.938, 22.638], [9.774, 2.353, 19.062], [0.836, 3.976, 17.811], [7.33, 4.185, 22.204], [3.369, 5.929, 22.592], [1.429, 0.522, 15.418], [0.611, 4.183, 20.832], [9.995, 2.435, 21.111], [3.893, 7.659, 18.365], [3.333, 0.683, 20.633], [5.858, 4.183, 20.822], [3.37, 2.425, 22.597], [0.676, 8.142, 16.162], [9.997, 5.935, 21.107], [1.828, 1.484, 18.066], [0.926, 2.432, 22.648], [7.689, 5.205, 17.794], [9.523, 0.818, 16.924], [3.584, 4.354, 17.115], [9.947, 9.298, 19.064], [5.636, 3.928, 17.843], [0.444, 7.86, 18.193], [7.111, 2.562, 18.164], [2.34, 9.228, 15.844], [5.86, 7.681, 20.813], [4.741, 5.931, 21.118], [3.336, 7.671, 20.632], [8.617, 2.438, 22.576], [7.634, 7.938, 18.596], [4.45, 2.432, 18.932], [8.972, 7.726, 17.205], [2.078, 7.68, 22.217], [2.076, 4.18, 22.224], [8.586, 4.184, 20.619], [3.983, 0.117, 16.493], [9.4, 7.764, 15.193], [8.586, 0.689, 20.619], [7.327, 0.685, 22.202], [9.178, 3.5, 16.473], [3.49, 0.643, 18.512], [8.617, 9.435, 22.569], [2.493, 4.61, 18.676], [4.556, 9.442, 19.058], [8.326, 0.96, 18.433], [3.334, 4.172, 20.64], [0.927, 9.432, 22.645], [4.743, 9.431, 21.11], [6.315, 0.525, 15.254], [2.078, 0.681, 22.22], [5.97, 4.968, 16.143], [0.614, 7.685, 20.823], [9.354, 4.221, 18.453], [6.178, 9.434, 22.631], [8.618, 5.938, 22.571], [7.27, 9.779, 18.538], [8.588, 7.682, 20.616], [5.942, 7.511, 17.575], [10.006, 6.066, 19.029], [5.856, 0.685, 20.816], [0.544, 2.062, 16.705], [5.451, 6.956, 15.593], [8.254, 2.834, 13.44], [7.408, 4.1, 14.086], [8.92, 3.286, 12.207], [2.368, 1.509, 14.715], [2.231, 9.093, 18.018], [4.617, 5.68, 18.996], [8.475, 9.451, 14.852], [4.143, 0.646, 12.492], [9.659, 5.748, 15.355], [8.38, 1.5, 14.033], [3.104, 4.123, 12.338], [6.539, 5.352, 12.813], [5.153, 5.843, 13.828], [8.045, 4.928, 15.81], [4.295, 3.359, 11.854], [7.466, 6.762, 15.002], [9.269, 7.337, 12.114], [5.711, 4.066, 11.837], [3.429, 3.353, 15.988]]}, "run_times": ["melt and quench of 2 cells with the learned potential PET-MAD, 64 runs (163 atoms): 3,108 to 7,064 s each on 4 vCPUs (AMD EPYC).", "r²SCAN relaxation, 128 runs (163 atoms): 104 to 1,560 s each on 16 vCPUs (AMD EPYC, Intel Xeon).", "HSE06 single point, 4 runs (163 atoms): 369 to 661 s each on 16 vCPUs (AMD EPYC, Intel Xeon)."]}